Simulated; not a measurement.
{"formula": "MnCrTe3", "space_group": "R-3", "property": "orbital make-up of the electronic states", "method": {"name": "r²SCAN+rVV10, with Löwdin's projections of the states", "program": "our DFT code", "known_error": "In our tests on 61 crystals, our DFT code and VASP agreed within 0.05 eV on a centre and 1 point on a share nine times in ten, but another choice of orbitals often changes a share by 10 to 60% of itself, and typically moves a centre by 0.1 eV, or by 0.3 for an early metal's d and 0.7 for a metal's p."}, "notes": ["Our DFT code projects the states on free atoms' orbitals, made orthogonal by Löwdin's method, and our own script averages over energy, so counts and shares are approximate.", "A shell's centre is the mean energy of the middle 80% of its filled states, over all its element's atoms, and its marks are the means around their 10% and 90% points. Its count includes its share of the bonds, so a formally empty shell has one too.", "Energies are from the Fermi level, and states are counted down to −12 eV, or −17 for Cr 3d, Te 5s and Te 5p. A shell may have gaps between its marks, so its centre is a mean and needn't be a level. Weight in a distant band can pull a mark far out, and the centre too.", "Densities of states are of both spins, and are converged to about 5%, except beside narrow peaks and in dips. Those at the Fermi level are averaged over about 0.1 eV, so beside a steep edge they take in its tail.", "The rest of the states lies in shells that aren't named, such as most elements' outer s, or in no orbital, as between the atoms. Most metals' empty p shells aren't projected on, so their neighbours' counts and shares take in part of that weight.", "These states are calculated without spin–orbit coupling, which would split Te 5p.", "The remaining notes are on the crystal's structure and ground state.", "r²SCAN+rVV10 can give a metal moments that are too large, or that the real one lacks, and can choose the wrong order."], "values": {"filled_shells": {"Mn 3d": {"electrons_per_atom": 5.4, "centre_eV": -3.57, "lower_mark_eV": -4.6, "upper_mark_eV": -1.8}, "Cr 3d": {"electrons_per_atom": 4.9, "centre_eV": -2.24, "lower_mark_eV": -4.3, "upper_mark_eV": -1.0}, "Te 5s": {"electrons_per_atom": 1.8, "centre_eV": -11.31, "lower_mark_eV": -12.2, "upper_mark_eV": -8.7}, "Te 5p": {"electrons_per_atom": 4.5, "centre_eV": -2.91, "lower_mark_eV": -5.1, "upper_mark_eV": -0.8}}, "states_at_the_fermi_level_per_eV_per_atom": 0.28, "mean_states_per_eV_per_atom_in_ranges_from_the_fermi_level": {"−1.5 to 0 eV": 0.61, "−0.3 to 0 eV": 0.35, "0 to 0.3 eV": 0.28, "0 to 1.5 eV": 0.46}, "shares_at_the_fermi_level_percent": {"Te 5p": 70, "Cr 3d": 14, "Mn 3d": 9, "Te 5s": 3, "the rest": 5}, "states_at_the_fermi_level_per_eV_per_atom_of_its_element": {"Mn 3d": 0.13, "Cr 3d": 0.19, "Te 5s": 0.012, "Te 5p": 0.32}}, "structure": {"cell": {"a": 6.963, "c": 18.394}, "sites": [["Mn", "6c", 0, 0, 0.1556], ["Cr", "6c", 0, 0, 0.3417], ["Te", "18f", 0.0039, 0.3181, 0.2512]], "relaxed_in": "r²SCAN+rVV10", "starting_structure": "a calculated one from the Alexandria database"}, "ground_state": {"method": "r²SCAN+rVV10", "program": "our DFT code", "energy_above_hull_meV_per_atom": 31, "magnetic_order": "ferromagnetic"}, "notes_on_the_results": {"notes": ["Within 1.5 eV of the Fermi level the density of states, per eV and atom and averaged over about 0.1 eV, is highest (1.15) at +1.35 eV. Within 1.5 eV of the Fermi level it is lowest (0.13) at +0.75 eV."]}, "run_times": {"this_property": ["Our DFT code, r²SCAN+rVV10 single point with density of states (10 atoms, 6×6×6 k-mesh, 12×12×12 k-mesh for the density of states, spin-polarised): 86 s on 16 vCPUs (AMD EPYC)."]}}